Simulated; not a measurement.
{"formula": "BaPtRhO6", "space_group": "P312", "property": "altermagnetism and spin splitting", "method": {"name": "r²SCAN", "program": "dft", "known_error": "Its classing of a given order agreed with a second analysis for all 137 antiferromagnets in our tests, so it is as sure as the calculated order and structure."}, "notes": ["These values belong to the calculated collinear order, which may well not be the real one, and another order would have others.", "The values leave out spin–orbit coupling.", "The remaining notes are on the crystal's structure and ground state.", "The ground state's two gaps alone don't show whether spin–orbit coupling has inverted the bands.", "The magnetic orders were compared without spin–orbit coupling, which is strong on Rh, and can change which is lowest.", "r²SCAN can choose the wrong magnetic order, or give one to a crystal that really has none."], "caution": "The crystal's structure or ground state is in some doubt; see the notes after the results.", "values": {"is_altermagnet": false, "largest_spin_moment_within_a_sphere_μB": 0.9}, "structure": {"cell": {"a": 5.234, "c": 5.748}, "sites": [["Ba", "1a", 0, 0, 0], ["Pt", "1d", "1/3", "2/3", 0.5], ["Rh", "1f", "2/3", "1/3", 0.5], ["O", "6l", 0.3768, 0.004, 0.3139]], "relaxed_in": "r²SCAN", "starting_structure": "a calculated one from the Alexandria database"}, "ground_state": {"method": "r²SCAN", "program": "dft", "energy_above_hull_meV_per_atom": 53, "magnetic_order": "antiferromagnetic", "kind_of_order_is_decided_in_this_method": false}, "notes_on_the_results": {"notes": ["In the calculated order, spins are parallel out to 5.23 Å, and opposed in all of the Rh–Rh pairs at 5.75 Å and in all at 7.77 Å. The real crystal's pattern can be another.", "It isn't an altermagnet, since a translation takes one spin's atoms to the other's, which makes the two spins' bands the same at every k-point. None of the orders that were searched is one.", "The remaining notes are on the crystal's structure and ground state.", "The magnetic order is undecided, since the lowest states are too close to rank with confidence.", "The Rh ions lie on a symmetry axis and, by a rough count from the net moment, may have their d level partly filled, and no run started from a Jahn–Teller distortion that alternates from ion to ion. So r²SCAN could have missed a gap that needs such a distortion, or an order of the orbitals or charges.", "Without a U, the gap in r²SCAN of a compound with moments on an open d shell can be several times too narrow."]}}